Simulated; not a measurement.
{"formula": "CaRhGa", "space_group": "Pnma", "property": "orbital make-up of the electronic states", "method": {"name": "r²SCAN, with Löwdin's projections of the states", "program": "our DFT code", "known_error": "In our tests on 61 crystals, our DFT code and VASP agreed within 0.05 eV on a centre and 1 point on a share nine times in ten, but another choice of orbitals often changes a share by 10 to 60% of itself, and typically moves a centre by 0.1 eV, or by 0.3 for an early metal's d and 0.7 for a metal's p."}, "notes": ["Our DFT code projects the states on free atoms' orbitals, made orthogonal by Löwdin's method, and our own script averages over energy, so counts and shares are approximate.", "A shell's centre is the mean energy of the middle 80% of its filled states, over all its element's atoms, and its marks are the means around their 10% and 90% points. Its count includes its share of the bonds, so a formally empty shell has one too.", "Energies are from the Fermi level, and states are counted down to −12 eV, or −17 for Ga 4s and Ga 4p. A shell may have gaps between its marks, so its centre is a mean and needn't be a level. Weight in a distant band can pull a mark far out, and the centre too.", "Densities of states are of both spins, and are converged to about 5%, except beside narrow peaks and in dips. Those at the Fermi level are averaged over about 0.1 eV, so beside a steep edge they take in its tail.", "The rest of the states lies in shells that aren't named, such as most elements' outer s, or in no orbital, as between the atoms. Most metals' empty p shells aren't projected on, so their neighbours' counts and shares take in part of that weight.", "The empty d shell of Ca is projected on for the shares, and not for the counts.", "The d shell of Ca is wide enough to take in part of the neighbours' states, so its weight at the Fermi level can be too high."], "caution": "The crystal's structure or ground state is in some doubt; see the notes after the results.", "structure": {"cell": {"a": 7.336, "b": 4.421, "c": 7.122}, "sites": [["Ca", "4c", 0.0142, 0.25, 0.1882], ["Rh", "4c", 0.3437, 0.25, 0.9263], ["Ga", "4c", 0.1877, 0.25, 0.603]], "relaxed_in": "r²SCAN", "starting_structure": "a calculated one from the Open Quantum Materials Database"}, "values": {"filled_shells": {"Rh 4d": {"electrons_per_atom": 8.6, "centre_eV": -2.27, "lower_mark_eV": -3.6, "upper_mark_eV": -1.2}, "Ga 4s": {"electrons_per_atom": 1.4, "centre_eV": -6.61, "lower_mark_eV": -7.7, "upper_mark_eV": -2.6}, "Ga 4p": {"electrons_per_atom": 2.4, "centre_eV": -2.62, "lower_mark_eV": -4.0, "upper_mark_eV": -0.5}}, "states_at_the_fermi_level_per_eV_per_atom": 0.41, "mean_states_per_eV_per_atom_in_ranges_from_the_fermi_level": {"−1.5 to 0 eV": 0.63, "−0.3 to 0 eV": 0.37, "0 to 0.3 eV": 0.52, "0 to 1.5 eV": 0.5}, "shares_at_the_fermi_level_percent": {"Ga 4p": 37, "Rh 4d": 29, "Ca 3d": 20, "Ga 4s": 4, "the rest": 10}, "states_at_the_fermi_level_per_eV_per_atom_of_its_element": {"Ca 3d": 0.25, "Rh 4d": 0.36, "Ga 4s": 0.049, "Ga 4p": 0.45}}, "ground_state": {"method": "r²SCAN", "program": "our DFT code", "energy_above_hull_meV_per_atom": 34, "magnetic_order": "none"}, "notes_on_the_results": {"notes": ["Within 1.5 eV of the Fermi level the density of states, per eV and atom and averaged over about 0.1 eV, is highest (1.47) at −1.40 eV. Within 1.5 eV of the Fermi level it is lowest (0.31) at +1.00 eV.", "The remaining notes are on the crystal's structure and ground state.", "The crystal lies 34 meV per atom above another structure of this formula, one from Alexandria in space group P4/nmm."]}, "run_times": {"this_property": ["Our DFT code, r²SCAN single point with density of states, 2 runs (12 atoms, 200 k-points, 1,215-point k-mesh for the density of states): 44 to 64 s each on 16 vCPUs (Intel Xeon).", "Of these, the runs added for the analysis of the shells (methods run: r²SCAN) used 12 vCPU-minutes.", "Of these, the runs added for the analysis of the Fermi level (methods run: r²SCAN) used 17 vCPU-minutes.", "A calculation may also rest on runs that weren't added for it."]}}